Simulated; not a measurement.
{"formula": "CsSb4Cl13", "space_group": "I-4", "property": "electric field gradients and quadrupole couplings", "method": {"name": "r²SCAN+rVV10", "program": "dft", "known_error": "In our tests on 74 crystals, 83 quadrupole couplings of various elements lay typically 10% from the measured ones, and within 25% four times in five, though small ones can be far off."}, "notes": ["The gradients are for atoms at rest. Vzz is the tensor's principal value of largest size. A coupling is the size of eQVzz/h, for the isotope's tabulated quadrupole moment Q (Stone, IAEA, INDC(NDS)-0833, 2021). A site's number counts its element's sites in the structure's order.", "Spin–orbit coupling is left out, which can move the gradients at and beside Sb. In our tests it moved some heavy elements' by next to nothing, and Bi's in Bi₂Se₃ by over half.", "The remaining notes are on the crystal's structure and ground state.", "The gap of a halide in r²SCAN+rVV10 is typically 25 to 35% too narrow, by our tests."], "structure": {"cell": {"a": 11.37, "c": 8.215}, "sites": [["Cs", "2a", 0, 0, 0], ["Sb", "8g", 0.0127, 0.3039, 0.4873], ["Cl", "2c", 0, 0.5, 0.25], ["Cl", "8g", 0.0618, 0.6591, 0.9089], ["Cl", "8g", 0.0913, 0.1454, 0.6577], ["Cl", "8g", 0.1315, 0.2326, 0.2703]], "relaxed_in": "r²SCAN+rVV10", "starting_structure": "a guess, made by putting other elements into another crystal's structure, and relaxing or resizing it with learned potentials"}, "values": {"sites": {"Cs": {"Vzz_1e21_V_per_m2": -6.21, "asymmetry": 0.0, "isotope": "133Cs", "quadrupole_coupling_size_MHz": 0.515, "highest_NQR_line_MHz": 0.11}, "Sb": {"Vzz_1e21_V_per_m2": -24.4, "asymmetry": 0.21, "isotope": "121Sb", "quadrupole_coupling_size_MHz": 321, "highest_NQR_line_MHz": 95.4}, "Cl1": {"Vzz_1e21_V_per_m2": 3.22, "asymmetry": 0.0, "Vzz_axis": "along c", "isotope": "35Cl", "quadrupole_coupling_size_MHz": 6.37, "highest_NQR_line_MHz": 3.18}, "Cl2": {"Vzz_1e21_V_per_m2": 19.1, "asymmetry": 0.08, "Vzz_axis": "towards a neighbouring Sb", "isotope": "35Cl", "quadrupole_coupling_size_MHz": 37.7, "highest_NQR_line_MHz": 18.9}, "Cl3": {"Vzz_1e21_V_per_m2": 17.6, "asymmetry": 0.24, "Vzz_axis": "towards a neighbouring Sb", "isotope": "35Cl", "quadrupole_coupling_size_MHz": 34.8, "highest_NQR_line_MHz": 17.6}, "Cl4": {"Vzz_1e21_V_per_m2": 21.0, "asymmetry": 0.11, "Vzz_axis": "towards a neighbouring Sb", "isotope": "35Cl", "quadrupole_coupling_size_MHz": 41.4, "highest_NQR_line_MHz": 20.7}}}, "ground_state": {"method": "r²SCAN+rVV10", "program": "dft", "energy_above_hull_meV_per_atom": 0, "magnetic_order": "none"}, "notes_on_the_results": {"notes": ["By Löwdin's projections, Cl2's p orbital along the axis of Vzz holds 1.56 electrons, and the two across it 1.92 each on average; Cl3's p orbital along the axis of Vzz holds 1.58 electrons, and the two across it 1.91 each on average; Cl4's p orbital along the axis of Vzz holds 1.53 electrons, and the two across it 1.92 each on average. These counts move charge from anions to cations, so they compare only between sites with like neighbours, and to about 0.03 electron. In our tests such counts followed large changes of a gradient, but not always those of about 10%."]}, "run_times": {"this_property": ["r²SCAN+rVV10 single point with electric field gradients (18 atoms, 96 k-points): 29 s on 16 vCPUs (Intel Xeon).", "r²SCAN+rVV10 single point (18 atoms, 96 k-points): 34 s on 16 vCPUs (Intel Xeon).", "Together these used 17 vCPU-minutes."]}}